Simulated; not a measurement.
{"formula": "Mn2PdPt", "space_group": "I4/mmm", "property": "magnetocrystalline anisotropy and orbital moments", "method": {"name": "r²SCAN with spin–orbit coupling, in the projected form, by second variation, summed by tetrahedra", "program": "dft", "known_error": "On 20 ferromagnetic metals in our tests, given their measured structures and orders, it had the measured easy direction for 16 and the anisotropy constant within a factor of two for 10, but another order can reverse its sign. r²SCAN has no unique form for spins that can tilt. On 60 random magnets with small cells, in the DFT code but with smearing, older PAW data and coarser k-meshes, the spin–orbit part in its multicollinear form, which we trust less, differed from the projected form's by a median of 21%, and had the other sign for 6. In the projected form, second variation came within 10% of self-consistent runs for 56 of the 58 of those that had both."}, "notes": ["In the calculated order, spins are opposed in all of the Mn–Mn pairs at 2.85 Å and in none at 3.62 Å. The real crystal's pattern can be another.", "With so heavy an element, second variation can be a third off a self-consistent result.", "The remaining notes are on the crystal's structure and ground state.", "r²SCAN can give a metal moments that are too large, or that the real one lacks, and can choose the wrong order.", "r²SCAN's large moments on Mn made several metals' volumes over 5% too large in our tests."], "caution": "The crystal's structure or ground state is in some doubt; see the notes after the results.", "values": {"anisotropy_constant_MJ_per_m3": 1.9, "anisotropy_energy_meV_per_magnetic_atom": 0.35, "easy_axis": "c", "direction_is_clear_of_the_k_point_error": true, "orbital_moments_μB": {"spins along c": {"Mn": 0.017}, "spins along a": {"Mn": 0.014}}}, "structure": {"cell": {"a": 4.026, "c": 7.25}, "sites": [["Mn", "4d", 0, 0.5, 0.25], ["Pd", "2a", 0, 0, 0], ["Pt", "2b", 0, 0, 0.5]], "relaxed_in": "r²SCAN", "starting_structure": "a calculated one from the Materials Project"}, "ground_state": {"method": "r²SCAN", "program": "dft", "energy_above_hull_meV_per_atom": 0, "magnetic_order": "antiferromagnetic"}, "notes_on_the_results": {"notes": ["Spin–orbit coupling is added to the collinear state by second variation. In r²SCAN the spin moments within atomic spheres are Mn ±4.09 μB.", "The easy axis is c. Spins at right angles to it, along a, cost 0.349 meV per magnetic atom more, so K = 1.90 MJ/m³, to within about 0.07 from the k-points and how they are summed.", "In meV per magnetic atom, the energy along a less that along c is made of +0.227 from spin–orbit coupling in second variation with smearing, +0.014 from removing the smearing and +0.107 from the dipolar fields between the atoms (without a sample's shape). Half the change in each element's spin–orbit energy is Mn −0.230, Pd −0.165, Pt +0.627. That splits what two elements cause together equally between them, and would add up to the first part if second order were exact.", "Orbital moments are means over a site's atoms, projected on orthogonalised (Löwdin) atomic orbitals, in second variation, and positive where parallel to the atom's spin.", "The dipolar part is summed over the spin density of the run without spin–orbit coupling. It leaves out each atom's field on itself, taking an atom to be all the points that lie nearest to it.", "In its projected form, r²SCAN sees the spin density only along the direction that is being tested, so a tilt of the spins away from that direction has no exchange field.", "The finest k-mesh has 10,935 points. The directions' energies are summed on it by tetrahedra, which have no smearing but converge more slowly with the k-mesh. The density, the spin and orbital moments and the elements' shares have a Gaussian smearing of 0.1 eV. The PAW data and the cutoff, of 627 eV, are the defaults of the DFT code.", "The anisotropy is for 0 K, and includes the dipolar energy. We haven't tested the orbital moments against measurements. The anisotropy belongs to the distorted crystal, and can be quite different in space group Fm-3m, with which the relaxation began.", "The remaining notes are on the crystal's structure and ground state.", "The crystal's relaxation began in space group Fm-3m with 4 atoms in the primitive cell, and didn't keep that symmetry.", "Against the structure on which the magnetic orders were first compared, the lowest one's relaxation strains the crystal by up to 15.3%."]}, "run_times": {"this_property": ["r²SCAN single point (8 atoms, 405 k-points, spin-polarised): 19 s on 4 vCPUs (Intel Xeon).", "NumPy and SciPy, dipolar sum over the spin density: 4 s on 4 vCPUs (Intel Xeon).", "r²SCAN single point with force-theorem magnetic anisotropy, continued from the converged state, 2 runs (8 atoms, 405 k-points, spin-polarised): 3.5 min (3,240-point k-mesh for the non-self-consistent bands) and 7.0 min (10,935-point k-mesh for the non-self-consistent bands) on 4 vCPUs (Intel Xeon).", "Together these used 43 vCPU-minutes."]}}